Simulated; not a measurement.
{"material": "amorphous SiO₂/largely crystalline HfO₂ with an oxide layer of 50% Rb and 50% Tb", "family": "dipole layers between amorphous silica and largely crystalline hafnia", "design": {"dopant": "Rb", "codopant": "Tb", "share": 50}, "added_cations_1e14_per_cm2": {"Rb": 3.63, "Tb": 3.63}, "method": "Learned potentials made this structure. NEP89 quenched the two films, and PET-MAD relaxed them, and then, with every mass set to 25 u, melted the middle of the stack at 5000 K, held it at 3200 K for 4.5 ps, cooled it to 1400 K in 9 ps and then to 100 K, and relaxed it. r²SCAN in our DFT code at 500 eV (PAW, Γ point, dipole correction) then relaxed it for up to 12 steps, towards 0.12 eV/Å. Atoms tagged 0 stayed where the potentials put them, and those tagged 2 moved as one body. The undoped stacks' and crystalline oxides' values were calculated beforehand in our DFT code, with the same PAW files. A threshold shift is the vacuum step of a blank, which is the same stack with a layer of HfO₂, less this stack's. The learned potential is poor for open 4f shells, so it melted Y in place of Tb, and only the DFT relaxation tells the two apart. There Tb is trivalent, with its 4f electrons held in the core, so their levels are left out of the gap.", "check_against_measurements": {"summary": "This method missed its check against measured shifts twice. At first, against the stack with no layer, only three of La, Al, Y, Mg and Sc had the right sign, where four were asked. The blank was brought in after that, and Ti, Ta, Sr and three lanthanides were tried, the last with Y standing in for them in the melt. Differences between layers were then 0.32 V off (root mean square), where 0.25 was allowed and predicting no change gives 0.44. Against the blank, ten of the 11 shifts were too negative, and two of the three measured as positive weren't reproduced. The most negative shift was about twice the largest reported for it, and for the four new elements with negative measured shifts, differences were no better than predicting none. So the check supports a large change's direction, and not its size. Most measured doses are unknown, and two values are inferred from abstracts. The other elements, and the gap, thickness and energy, are unchecked.", "properties": {"threshold shift": {"bar": "missed, with differences between layers 0.32 V off, where 0.25 was allowed and predicting no change gives 0.44, and two of three measured positive shifts not reproduced", "least_change_taken_as_resolved": "0.75 V"}}}, "limits": "There is no silicon channel, gate metal or fixed charge, and the layer was put at the interface by hand. The potentials have no explicit long-range electrostatics. PET-MAD's energies favour large dipoles more than r²SCAN's do, so it probably exaggerates differences between layers. The slab's free faces can set its gap. The melt's height is fixed by an assumed volume for each oxide, which the added thickness mostly repeats.", "caution": "Some of these results are doubtful; see the notes after them.", "zero_of_the_shifts": "The blank only adds HfO₂ to HfO₂, which should shift nothing, yet its vacuum step lies 0.26 ± 0.05 V from that of the stack with no layer, for an unknown cause. So the zero of these shifts is unsure by about that much, and those from the blank were mostly more negative than the measured ones.", "cells": 125, "threshold_shift_V": {"mean": -1.155, "standard_error": 0.095}, "added_thickness_angstrom": {"mean": 2.743, "standard_error": 0.023}, "slab_gap_r2SCAN_plus_HSE06_opening_eV": {"mean": 4.547, "standard_error": 0.067}, "energy_per_cation_from_crystalline_oxide_eV": {"mean": -1.024, "standard_error": 0.028}, "single_cells_shifts_V": [0.76, -0.33, -1.91, -1.2, -2.88, -1.63, -1.33, 0.33, -1.43, -2.04, 0.22, -0.86, -3.42, -2.24, -2.67, -1.18, -1.51, -1.23, -0.28, -0.56, -1.64, 0.28, 1.17, -1.78, -2.37, -3.37, -2.15, -1.98, -1.21, -0.32, -0.92, -2.19, -2.92, -1.44, 0.43, -1.69, -3.26, -0.08, -1.71, -1.25, -1.1, -0.98, -1.08, -1.07, 0.26, -0.91, -0.37, 0.28, -1.74, -1.87, -0.26, -2.49, -1.63, -0.92, 0.52, -0.82, -1.62, -1.9, -4.04, 2.12, -1.19, -0.93, -0.64, -1.31, -1.13, -1.49, -2.08, -0.42, -0.89, -2.75, 0.56, -0.65, -2.17, -0.45, -1.37, -2.3, -0.88, -1.92, -1.86, -1.18, -1.44, -1.79, 0.03, -0.49, -1.31, -2.77, 0.35, -1.41, -1.43, -1.29, -0.47, -0.11, -0.34, 0.36, -2.71, -1.44, -1.32, -1.78, -1.71, -1.01, -1.12, 0.8, -1.38, -0.82, 0.71, -1.35, -1.51, -0.97, -2.02, -0.6, -4.12, -1.8, -1.61, -0.01, -0.65, -0.39, -1.64, -1.47, -1.43, -1.07, 1.11, -1.18, -0.62, -0.17, -0.58], "report": "Means over 125 cells, each ± its standard error. Learned potentials melted, quenched and relaxed them, and r²SCAN relaxed their middles further.\nLeft out: 3 because an atom of the melt reached an outer face.\nThreshold shift from the blank: −1.16 ± 0.09 V. Single cells scatter by 1.06 V, with quartiles of −1.74, −1.21 and −0.49 V.\nThat is a dipole of −0.42 ± 0.03 D for each added cation, counted positive where the hafnia's side is positive.\nFrom the stack with no layer, the shift would be −0.89 ± 0.10 V. The check against measurements didn't settle which zero is better.\nFormal ionic charges on the same atoms, with no electronic screening, would give −1.21 ± 0.34 V from the blank.\nIn 4 of the cells, HSE06 at fixed atoms moves the shift by +0.01 ± 0.02 V. That isn't included.\nNo measured shift was compared for Rb.\nNo measured shift was compared for Tb.\nRb: effective coordination number 5.9, with Rb–O bonds of 2.95 Å. Of its oxygens, 63% also bind Si and 42% Hf. Its depths have a standard deviation of 2.1 Å.\nTb: effective coordination number 5.1, with Tb–O bonds of 2.26 Å. Of its oxygens, 38% also bind Si and 63% Hf. Its depths have a standard deviation of 1.9 Å.\nAgainst the stack with no layer, Si–O–Si bridges change by −0.1 ± 0.2 a cell, and oxygens on just one Si by +0.5 ± 0.3. Against the blank, whose HfO₂ itself opens about two bridges, they change by +1.9 ± 0.2 and −3.5 ± 0.3.\nThickness added to the stack with no layer: +2.74 ± 0.02 Å. The melt was held 2.79 Å taller, by an assumed 38.5 Å³ for each added cation with its oxygen, so this thickness mostly repeats an input.\nGap of the whole slab: 4.55 ± 0.07 eV, against 5.09 in the blank. It is r²SCAN's mean of 3.52 eV, plus the 1.03 eV that HSE06 adds in 4 of the cells.\nIn r²SCAN the highest filled state lies 94% on O, with 23% in the two unmelted outer layers. In r²SCAN the lowest empty state lies 55% on O, 24% on Hf, 13% on Si, with 52% in the two unmelted outer layers. A state's shares are as our DFT code divides it among the atoms, and another division would give other shares.\nEnergy to take in a cation from Rb₂O (space group 225, relaxed in r²SCAN in VASP) and Tb₂O₃ (space group 206, relaxed in r²SCAN in VASP): −1.02 ± 0.03 eV. It includes what the fast quench leaves in the glass.\nThe learned potential is poor for open 4f shells, so it melted Y in place of Tb, and only the DFT relaxation tells the two apart. There Tb is trivalent, with its 4f electrons held in the core, so their levels are left out of the gap.\nr²SCAN's root mean square force on the melted atoms was 0.31 eV/Å before it relaxed them. The largest force left in a cell has a median of 0.11 eV/Å, and is at most 2.78.", "notes_on_the_results": {"known_limit": "Where our DFT code holds a lanthanide's 4f shell in the core, it uses pslibrary's PAW files with an added f projector. That projector was set by agreement with VASP, so a repeat in VASP isn't wholly independent. "}, "run_times": ["melt and quench of 2 cells with the learned potential PET-MAD, 64 runs (160 atoms): 2,003 to 4,885 s each on 4 vCPUs (AMD EPYC, Intel Xeon).", "r²SCAN relaxation in our DFT code, 125 runs (160 atoms): 117 to 984 s each on 16 vCPUs (AMD EPYC, Intel Xeon).", "HSE06 single point in our DFT code, 4 runs (160 atoms): 508 to 634 s each on 16 vCPUs (AMD EPYC)."]}